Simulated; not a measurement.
{"formula": "Ba2IrSi", "space_group": "R3m", "property": "relaxed structure and formation energy", "method": {"name": "r²SCAN+rVV10", "program": "dft", "known_error": "On layered crystals in our tests, it missed measured formation enthalpies by 0.08 eV per atom and volumes by 1.9% on average. Its competing phases and elements may have used any of our builds. Put on one zero, their energies agreed within 0.13 meV per atom in nine of ten, but about one magnetic run in fifty ended in another state."}, "notes": ["A learned potential took the relaxation's first steps, and DFT finished it. No distortion of lower symmetry was looked for, except any that an order of spins or orbitals brings, so the crystal may be unstable against one.", "The values with spin–orbit coupling rest on a further run, with no atom moved. All the others leave it out.", "The hull is built from a list of measured and predicted phases of these elements, in the same method. Most of those were relaxed by a learned potential and then loosely by DFT, which in a few left the potential's cell as it was.", "In our tests the cohesive energies of 22 transition metals missed by 0.4 eV per atom on average, and a compound carries its elements' errors in proportion.", "The states at the Fermi level are averaged over about 0.1 eV.", "A label such as Ba1 counts that element's sites, in the structure's order.", "The formation energy is relative to bcc Ba, fcc Ir and diamond Si.", "Our list of phases has no other structure of this formula, so none was compared."], "structure": {"cell": {"a": 4.207, "c": 27.007}, "sites": [["Ba", "3a", 0, 0, 0], ["Ba", "3a", 0, 0, 0.1677], ["Ir", "3a", 0, 0, 0.4171], ["Si", "3a", 0, 0, 0.7505]], "relaxed_in": "r²SCAN+rVV10", "before_relaxation": {"source": "a calculated one from the Alexandria database", "space_group": "R3m", "cell": {"a": 4.265, "c": 27.061}, "sites": [["Ba", "3a", 0, 0, 0], ["Ba", "3a", 0, 0, 0.1667], ["Ir", "3a", 0, 0, 0.4166], ["Si", "3a", 0, 0, 0.75]]}}, "values": {"formation_energy_eV_per_atom": -0.531, "energy_above_hull_meV_per_atom": 79, "cohesive_energy_eV_per_atom": 4.75, "band_gap_eV": 0.0, "states_at_fermi_level_per_eV_per_atom": 0.84, "unenhanced_sommerfeld_coefficient_mJ_per_K2_per_mol_of_atoms": 1.98, "density_g_per_cm3": 5.96, "volume_Å3_per_atom": 34.5, "magnetic_order": "none", "formation_energy_with_spin_orbit_eV_per_atom": -0.527, "band_gap_with_spin_orbit_eV": 0.0, "states_at_fermi_level_with_spin_orbit_per_eV_per_atom": 0.8, "dimensions_of_bonding": 2, "is_polar": true, "nearest_neighbours_Å": {"Ir–Si": 2.43, "Ba–Ir": 3.32, "Ba–Si": 3.32}, "neighbours": {"Ba1": "3 Ir at 3.32 Å, 3 Si at 3.32 Å and 6 Ba at 4.21 Å", "Ba2": "3 Si at 3.32 Å, 3 Ir at 3.32 Å and 6 Ba at 4.21 Å", "Ir": "3 Si at 2.43 Å and 6 Ba at 3.32 Å", "Si": "3 Ir at 2.43 Å and 6 Ba at 3.32 Å"}, "lowest_mixture_of_other_formulas": [{"formula": "BaIrSi", "space_group": "Cmce", "share_of_atoms": 0.643, "formation_energy_eV_per_atom": -0.808, "structure_is_from": "Alexandria"}, {"formula": "Ba6Ir", "space_group": "Pnma", "share_of_atoms": 0.25, "formation_energy_eV_per_atom": -0.159, "structure_is_from": "Alexandria"}, {"formula": "Ba2Si", "space_group": "Pnma", "share_of_atoms": 0.107, "formation_energy_eV_per_atom": -0.471, "structure_is_from": "the Materials Project"}], "energy_above_that_mixture_meV_per_atom": 79}, "notes_on_the_results": {"notes": ["The strongest bonds, judged by their lengths, form layers, and the shortest contact between those is Ba–Ba at 5.09 Å.", "No moments survive from a start with parallel spins."]}, "run_times": {"relaxation_and_ground_state": ["The learned potential PET-MAD, first guess at the structure, which DFT may not use (4 atoms): 12 s on 4 vCPUs (AMD EPYC).", "r²SCAN+rVV10 single point, 3 runs (4 atoms): from 8 s (338 k-points, light settings) to 13 s (338 k-points, spin-polarised, light settings) on 4 vCPUs (AMD EPYC), summing to 32 s.", "r²SCAN+rVV10 relaxation (4 atoms, 338 k-points, 6 steps): 24 s on 4 vCPUs (AMD EPYC).", "r²SCAN+rVV10 relaxation (4 atoms, 2,000 k-points, 5 steps): 20 s on 16 vCPUs (AMD EPYC).", "r²SCAN+rVV10 single point with band energies (4 atoms, 392 k-points, bands at 180 k-points): 19 s on 4 vCPUs (AMD EPYC).", "r²SCAN+rVV10 single point with density of states (4 atoms, 1,323 k-points): 12 s on 16 vCPUs (AMD EPYC).", "r²SCAN+rVV10+SOC single point with density of states (4 atoms, 1,323 k-points): 20 s on 16 vCPUs (AMD EPYC).", "Together these used 20 vCPU-minutes."]}}